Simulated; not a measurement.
{"formula": "NaAsSe3", "space_group": "P2_1", "property": "effective masses", "method": {"name": "r²SCAN+rVV10 without spin–orbit coupling or phonons, as the bare bands' conductivity masses, averaged over each edge's carriers at 300 K", "program": "The DFT code and BoltzTraP2 26.3.1", "known_error": "In our tests against HSE06 with spin–orbit coupling, r²SCAN's mean masses were 8% off for the electrons of 12 semiconductors and 13% off for the holes of nine, which were mostly too light."}, "notes": ["A carrier's mass is the harmonic mean over directions.", "The distance to the next band is the least at one k-point, among the states within 0.1 eV of the edge.", "Coordinates of k are in the reciprocal axes of the conventional cell."], "caution": "The crystal's structure or ground state is in some doubt; see the notes after the results.", "structure": {"cell": {"a": 5.392, "b": 5.707, "c": 8.755, "beta": 92.6}, "sites": [["Na", "2a", 0.1082, 0, 0.3532], ["As", "2a", 0.3257, 0.8837, 0.906], ["Se", "2a", 0.1052, 0.5029, 0.336], ["Se", "2a", 0.2883, 0.3047, 0.9457], ["Se", "2a", 0.4788, 0.8711, 0.6485]], "relaxed_in": "r²SCAN+rVV10", "starting_structure": "a calculated one from the Alexandria database"}, "values": {"electron_mass_mₑ": 0.27, "electron_masses_by_direction_mₑ": {"at 10° from the normal to the bc plane": 0.11, "along b": 0.73, "at 10° from c": 1.0}, "electron_density_of_states_mass_mₑ": 0.41, "effective_density_of_conduction_states_at_300_K_per_cm3": 6.6e+18, "conduction_bottom_at": "zone-boundary point k = (0.5, 0, 0)", "distance_to_the_next_conduction_band_eV": 0.68, "hole_mass_mₑ": 1.6, "hole_masses_by_direction_mₑ": {"at 16° from the normal to the bc plane": 0.76, "at 16° from c": 3.0, "along b": 5.3}, "hole_density_of_states_mass_mₑ": 4.4, "effective_density_of_valence_states_at_300_K_per_cm3": 2.3e+20, "valence_top_at": "near k = (0.43, 0.38, −0.33)", "distance_to_the_next_valence_band_eV": 0.0}, "ground_state": {"method": "r²SCAN+rVV10", "program": "dft", "energy_above_hull_meV_per_atom": 93, "magnetic_order": "none"}, "notes_on_the_results": {"notes": ["The remaining notes are on the crystal's structure and ground state.", "At its size, the gap in r²SCAN+rVV10 is typically 20 to 40% too narrow, by our tests, and can be under half the real one."]}, "run_times": {"this_property": ["r²SCAN+rVV10 single point with band energies, 6 runs (10 atoms, 36 k-points): from 10 s (bands at 64 k-points) to 79 s (bands at 320 k-points) on 16 vCPUs (Intel Xeon), summing to 3.5 min.", "r²SCAN+rVV10 single point with band energies (10 atoms, 36 k-points, bands at 1 k-point): 14 s on 4 vCPUs (Intel Xeon).", "BoltzTraP2, band interpolation and Boltzmann transport (10 atoms, 5 bands, 714 irreducible k-points): 38 s on 4 vCPUs (AMD EPYC).", "Together these used 59 vCPU-minutes."]}}